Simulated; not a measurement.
{"formula": "TbOsB2", "space_group": "Pnma", "property": "optical response and colour of a metal", "method": {"name": "r²SCAN", "program": "our DFT code", "known_error": "In our tests on 21 metals, its reflectance near 633 nm missed the measured one by 4 percentage points in the median, but by 19 to 28 in copper, TiN and AuAl₂, and in an earlier test by 38 in VN."}, "notes": ["The spectrum is that of independent particles, without local fields or spin–orbit coupling. The free electrons' damping isn't calculated, but taken as 0.1 eV. The transitions between bands are smeared by 0.1 eV, and their lifetimes, which would smooth peaks and dips, are left out.", "A reflectance is a flat surface's at normal incidence, and the colour is that of its mirror reflection in daylight. They and ε are means over polarisations. The film is free-standing and has that mean ε, and the sunlight is AM1.5G. The sphere is far smaller than the wavelength, and a value for a range is a mean over photon energy.", "The 4f electrons of Tb are held in the core, so every transition from or to them is missing.", "The lowest plasmon is taken as the first energy at which ε₁ rises through zero with an ε₂ under 2, or under 5 if that zero is sharp. The strongest peak of energy loss can lie far higher. Over 8 eV ε₁ often grazes zero, so the plasmon can be many eV wide, and another zero could have counted. Its energy hasn't been tested against measurement.", "The remaining notes are on the crystal's structure and ground state.", "Tb is calculated as trivalent, with its 4f electrons held in the core, so their moment and levels are left out. Its PAW file is pslibrary's, regenerated with an added f projector that was set by agreement with VASP.", "The ground state's values with spin–orbit coupling are our DFT code's without it, plus the changes that VASP finds in r²SCAN, since our DFT code can't add it with our PAW files that hold 4f electrons in the core."], "structure": {"cell": {"a": 5.893, "b": 5.315, "c": 6.384}, "sites": [["Tb", "4c", 0.009, 0.25, 0.164], ["Os", "4c", 0.1771, 0.25, 0.6806], ["B", "8d", 0.136, 0.5825, 0.459]], "relaxed_in": "r²SCAN", "starting_structure": "a calculated one from the Materials Project"}, "values": {"unscreened_plasma_energy_of_free_electrons_eV": 2.01, "least_unscreened_plasma_energy_over_polarisations_eV": 1.73, "polarisation_of_plasmon_and_onset": "along a", "lowest_plasmon_eV": 19.39, "interband_onset_eV": null, "reflectance_percent": {"450 nm": 44, "550 nm": 48, "633 nm": 48, "650 nm": 48}, "permittivity_at_633_nm": {"ε1": 9.1, "ε2": 19}, "interband_ε2": {"0.5 eV": 61, "0.75 eV": 25, "1 eV": 16, "1.25 eV": 17, "1.5 eV": 22, "2 eV": 19, "3 eV": 13, "5 eV": 10}, "colour_CIELAB": {"L*": 75, "a*": -3, "b*": 4, "C*": 5}, "sunlight_absorbed_by_an_opaque_piece_percent": 51, "daylight_through_a_10_nm_film_percent": 24, "width_of_hyperbolic_range_eV": 0.0, "absorption_of_a_small_sphere_in_water_um2_per_um3": {"400 to 700 nm": 12, "700 to 1350 nm": 4.6}, "mean_interband_ε2_from_800_to_2500_nm": 24}, "ground_state": {"method": "r²SCAN", "program": "our DFT code", "energy_above_hull_meV_per_atom": 0, "magnetic_order_without_4f_moments": "none"}, "notes_on_the_results": {"notes": ["The free electrons' plasma energy is 2.01 eV (2.3 along a, 2.0 along b and 1.7 along c). The plasmon is given for light polarised along a, where the crystal conducts best. That polarisation's ε₁ first rises through zero at 0.33 eV, but with an ε₂ of 62 that is too damped to count as a plasmon. The lowest zero that is sharp, or has little loss, is the plasmon at 19.39 eV.", "Up to 8 eV, the mean ε₂ of the transitions between bands has a local peak of 22 at 1.6 eV. For light polarised along a, the ε₂ of the transitions between bands is already over 1 at 0.3 eV, the lowest energy that is looked at, so no onset is given. A clear window, in which it stays under 1 just above the plasmon, is looked for only where the plasmon lies under 5 eV.", "At 633 nm, depending on the polarisation, it reflects 46% along a, 52% along b and 46% along c, a contrast of 6 points.", "The absorption of a small sphere of it in water has no strong, clear peak between 0.5 and 5 eV, but rises to 39 μm² per μm³ by 5 eV. The sphere's plasmon needs ε₁ near −3.5 and a small ε₂.", "From 5.52 eV to 6.73 eV, ε₁ is negative for one polarisation and positive for another, and that is the widest of several such stretches. But to count as hyperbolic it has to be larger in size than ε₂ in both, and no such range is 0.05 eV wide. Within that stretch it comes nearest at 6.52 eV, where ε is −1.1 + 8.0i along a, 2.1 + 9.5i along b and 1.1 + 8.9i along c."]}, "run_times": {"this_property": ["Our DFT code, r²SCAN single point with independent-particle optics (16 atoms, 300 k-points, 104 empty bands): 38 min on 4 vCPUs (AMD EPYC)."]}}